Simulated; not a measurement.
{"formula": "InRhTeO6", "space_group": "P-31c", "property": "electric field gradients and quadrupole couplings", "method": {"name": "r²SCAN", "program": "dft", "known_error": "In our tests on 74 crystals, 83 quadrupole couplings of various elements lay typically 10% from the measured ones, and within 25% four times in five, though small ones can be far off."}, "notes": ["The gradients are for atoms at rest. Vzz is the tensor's principal value of largest size. A coupling is the size of eQVzz/h, for the isotope's tabulated quadrupole moment Q (Stone, IAEA, INDC(NDS)-0833, 2021).", "Spin–orbit coupling is left out, which can move the gradients at and beside In and Te. In our tests it moved some heavy elements' by next to nothing, and Bi's in Bi₂Se₃ by over half.", "The remaining notes are on the crystal's structure and ground state.", "The gap of an oxide of Zn, Cd, In or tetravalent Sn in r²SCAN is often half the real one."], "structure": {"cell": {"a": 5.159, "c": 9.139}, "sites": [["In", "2b", 0, 0, 0], ["Rh", "2c", "1/3", "2/3", 0.25], ["Te", "2d", "2/3", "1/3", 0.25], ["O", "12i", 0.0122, 0.3589, 0.6335]], "relaxed_in": "r²SCAN", "starting_structure": "a calculated one from the Alexandria database"}, "values": {"sites": {"In": {"Vzz_1e21_V_per_m2": -1.24, "asymmetry": 0.0, "Vzz_axis": "along c", "isotope": "115In", "quadrupole_coupling_size_MHz": 23.2, "highest_NQR_line_MHz": 3.87}, "Rh": {"Vzz_1e21_V_per_m2": -2.75, "asymmetry": 0.0}, "Te": {"Vzz_1e21_V_per_m2": 4.92, "asymmetry": 0.0}, "O": {"Vzz_1e21_V_per_m2": -13.3, "asymmetry": 0.44, "isotope": "17O", "quadrupole_coupling_size_MHz": 8.23, "highest_NQR_line_MHz": 2.38}}}, "ground_state": {"method": "r²SCAN", "program": "dft", "energy_above_hull_meV_per_atom": 0, "magnetic_order": "none"}, "notes_on_the_results": {"notes": ["By Löwdin's projections, In's p orbital along the axis of Vzz holds 0.39 electrons, and the two across it 0.37 each on average. These counts move charge from anions to cations, so they compare only between sites with like neighbours, and to about 0.03 electron. In our tests an imbalance of under 0.2 electron followed the gradient poorly."]}, "run_times": {"this_property": ["r²SCAN single point with electric field gradients (18 atoms, 196 k-points): 10 s on 4 vCPUs (AMD EPYC).", "r²SCAN single point (18 atoms, 196 k-points): 14 s on 4 vCPUs (AMD EPYC).", "Together these used 96 vCPU-seconds."]}}